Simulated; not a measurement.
{"formula": "MgMnP2O7", "space_group": "C2", "property": "electric field gradients and quadrupole couplings", "method": {"name": "r²SCAN+U (U = 1.7 eV on Mn)", "program": "dft", "known_error": "In our tests on 74 crystals, none a known magnet or with a U, 83 quadrupole couplings lay typically 10% from the measured ones, but small ones can be far off, and in four salts with nearly degenerate d orbitals Fe's Mössbauer splittings were mostly 1.6 to 3 times too large."}, "notes": ["The gradients are for atoms at rest. Vzz is the tensor's principal value of largest size. A coupling is the size of eQVzz/h, for the isotope's tabulated quadrupole moment Q (Stone, IAEA, INDC(NDS)-0833, 2021). A site's number counts its element's sites in the structure's order.", "The gradients are those of the magnetic state, whose order, uneven filling of the orbitals or slight distortion can give a site a gradient or an asymmetry that the structure's symmetry forbids. Where it makes a site's atoms differ, the largest is given. An NQR line leaves out the hyperfine field of that order, which would split it.", "The remaining notes are on the crystal's structure and ground state.", "In our tests on oxides of divalent Mn or Ni, the gap in r²SCAN with a U was mostly too narrow, by up to 1.8 eV.", "r²SCAN+U can choose the wrong magnetic order, or give one to a crystal that really has none."], "values": {"sites": {"Mg": {"Vzz_1e21_V_per_m2": 0.89, "asymmetry": 0.0, "isotope": "25Mg", "quadrupole_coupling_size_MHz": 4.28, "highest_NQR_line_MHz": 1.28}, "Mn": {"Vzz_1e21_V_per_m2": 7.17, "asymmetry": 0.19, "Vzz_axis": "at 85° to its shortest bond (to O)", "isotope": "55Mn", "quadrupole_coupling_size_MHz": 57.2, "highest_NQR_line_MHz": 17.0}, "P": {"Vzz_1e21_V_per_m2": 6.42, "asymmetry": 0.09}, "O1": {"Vzz_1e21_V_per_m2": 14.7, "asymmetry": 0.21, "isotope": "17O", "quadrupole_coupling_size_MHz": 9.08, "highest_NQR_line_MHz": 2.7}, "O2": {"Vzz_1e21_V_per_m2": 9.59, "asymmetry": 0.39, "isotope": "17O", "quadrupole_coupling_size_MHz": 5.93, "highest_NQR_line_MHz": 1.73}, "O3": {"Vzz_1e21_V_per_m2": 8.96, "asymmetry": 0.53, "isotope": "17O", "quadrupole_coupling_size_MHz": 5.54, "highest_NQR_line_MHz": 1.58}, "O4": {"Vzz_1e21_V_per_m2": 9.38, "asymmetry": 0.48, "isotope": "17O", "quadrupole_coupling_size_MHz": 5.81, "highest_NQR_line_MHz": 1.67}}}, "structure": {"cell": {"a": 6.549, "b": 8.401, "c": 4.522, "beta": 102.93}, "sites": [["Mg", "2a", 0, 0, 0], ["Mn", "2a", 0, 0.3806, 0], ["P", "4c", 0.2156, 0.6793, 0.4088], ["O", "2b", 0, 0.6387, 0.5], ["O", "4c", 0.1258, 0.1858, 0.2889], ["O", "4c", 0.201, 0.8343, 0.2351], ["O", "4c", 0.2448, 0.5359, 0.2141]], "relaxed_in": "r²SCAN+U (U = 1.7 eV on Mn)", "starting_structure": "a calculated one from the Materials Project"}, "ground_state": {"method": "r²SCAN+U", "program": "dft", "energy_above_hull_meV_per_atom": 0, "magnetic_order": "antiferromagnetic"}, "notes_on_the_results": {"notes": ["By Löwdin's projections, Mn's d orbitals hold 5.19 electrons, and dxy + dx²−y² − (dxz + dyz)/2 − dz² is +0.04, with z along the axis of Vzz. These counts move charge from anions to cations, so they compare only between sites with like neighbours, and to about 0.03 electron. A positive imbalance makes Vzz more positive, but uneven p orbitals, which aren't counted, often outweigh it."]}, "run_times": {"this_property": ["r²SCAN+U single point with electric field gradients (22 atoms, 180 k-points, spin-polarised): 24 s on 16 vCPUs (AMD EPYC).", "r²SCAN+U single point (22 atoms, 180 k-points, spin-polarised): 28 s on 16 vCPUs (AMD EPYC).", "Together these used 14 vCPU-minutes."]}}